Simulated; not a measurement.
{"formula": "Al2SiO5", "space_group": "Pnnm", "property": "Seebeck coefficient against doping and temperature", "of": {"carriers": "holes"}, "method": {"name": "Boltzmann equation at a constant relaxation time, on r²SCAN's bands with spin–orbit coupling", "program": "The DFT code and BoltzTraP2 26.3.1"}, "notes": ["BoltzTraP2 interpolated the bands from 83 k-points that symmetry leaves distinct, and misses further points near the edges by about 4 meV.", "Each mass is that of one parabolic band with as many holes and the same conductivity or Seebeck coefficient.", "The values without an axis are for grains of all orientations side by side.", "While one sign of carrier conducts, the coefficient depends on how the relaxation time changes with energy, and not on its length. The second set of values has scattering in proportion to the density of states, which in doped crystals missed measurements by more, nearly always falling short, and sometimes had the wrong sign.", "Doping only moves the Fermi level in the static crystal's bands, which is crude at 10²¹ per cm³. Phonon drag and polarons are left out, and whether the crystal can be so doped or so heated isn't calculated.", "The remaining notes are on the crystal's structure and ground state.", "The gap in r²SCAN is typically 20 to 30% too narrow, by our tests."], "caution": "Some of these results are doubtful; see the notes after them.", "values": {"net_doping_per_cm3": [1e+18, 1e+19, 1e+20, 1e+21], "seebeck_coefficient_microvolt_per_K": {"300 K": [684, 486, 292, 129], "600 K": [777, 579, 382, 191], "900 K": [817, 618, 420, 224]}, "seebeck_coefficient_with_scattering_by_density_of_states_microvolt_per_K": {"300 K": [610, 412, 220, 64], "600 K": [711, 513, 316, 134], "900 K": [768, 569, 372, 180]}, "seebeck_coefficient_by_axis_microvolt_per_K": {"a": {"300 K": [666, 468, 273, 99], "600 K": [749, 551, 354, 163], "900 K": [795, 597, 399, 204]}, "b": {"300 K": [697, 499, 306, 145], "600 K": [788, 589, 392, 198], "900 K": [819, 620, 422, 224]}, "c": {"300 K": [670, 472, 279, 119], "600 K": [787, 589, 393, 211], "900 K": [849, 651, 453, 262]}}, "conductivity_over_relaxation_time_1e18_per_ohm_m_s": {"300 K": [0.007, 0.07, 0.69, 6.0], "600 K": [0.0052, 0.052, 0.52, 4.7], "900 K": [0.0039, 0.039, 0.39, 3.6]}, "conductivity_over_relaxation_time_by_axis_1e18_per_ohm_m_s": {"a": {"300 K": [0.0069, 0.069, 0.67, 5.1], "600 K": [0.0042, 0.042, 0.41, 3.4], "900 K": [0.0028, 0.028, 0.28, 2.5]}, "b": {"300 K": [0.012, 0.12, 1.2, 11], "600 K": [0.0098, 0.098, 0.97, 9.2], "900 K": [0.0076, 0.076, 0.76, 7.1]}, "c": {"300 K": [0.0024, 0.023, 0.23, 1.8], "600 K": [0.0017, 0.017, 0.17, 1.5], "900 K": [0.0014, 0.014, 0.14, 1.3]}}, "fermi_level_below_the_valence_band_top_eV": {"300 K": [-0.14, -0.08, -0.02, 0.07], "600 K": [-0.35, -0.23, -0.11, 0.03], "900 K": [-0.58, -0.4, -0.22, -0.03]}, "conductivity_mass_in_electron_masses": {"300 K": [4.0, 4.0, 4.1, 4.7], "600 K": [5.4, 5.4, 5.5, 6.0], "900 K": [7.2, 7.2, 7.2, 7.8]}, "seebeck_mass_in_electron_masses": {"300 K": [4.4, 4.4, 4.4, 5.0], "600 K": [4.5, 4.5, 4.5, 4.4], "900 K": [4.1, 4.1, 4.1, 3.9]}, "highest_power_factor_over_relaxation_time_1e10_W_per_m_K2_s": {"300 K": 9.9, "600 K": 17, "900 K": 18}, "doping_at_that_power_factor_per_cm3": {"300 K": 1e+21, "600 K": 1e+21, "900 K": 1e+21}, "seebeck_coefficient_at_that_power_factor_microvolt_per_K": {"300 K": 129, "600 K": 191, "900 K": 224}, "gap_of_these_bands_eV": 5.67}, "structure": {"cell": {"a": 7.791, "b": 7.897, "c": 5.558}, "sites": [["Al", "4e", 0, 0, 0.2418], ["Al", "4g", 0.1297, 0.3612, 0], ["Si", "4g", 0.2462, 0.7484, 0], ["O", "4g", 0.0773, 0.1371, 0], ["O", "4g", 0.1029, 0.5999, 0], ["O", "4g", 0.4247, 0.6376, 0], ["O", "8h", 0.2298, 0.8666, 0.2396]], "relaxed_in": "r²SCAN", "starting_structure": "a measured one from the Crystallography Open Database"}, "ground_state": {"method": "r²SCAN", "program": "dft", "energy_above_hull_meV_per_atom": 0, "magnetic_order": "none"}, "notes_on_the_results": {"notes": ["The bands have a gap of 5.67 eV, against a gap of 5.67 eV without spin–orbit coupling.", "Within 0.3 eV of their top, the valence bands have maxima at Γ (one valley), at the zone-boundary point k = (0.5, 0, 0.5) (one valley, 0.12 eV lower), at Γ (one valley, 0.17 eV lower) and at a point near k = (0.5, 0.5, 0.21) (2 valleys, 0.23 eV lower). Here k is in the reciprocal axes of the conventional cell. Valleys with a barrier of under 15 meV between them count as one.", "The highest power factor is sought among the dopings of 10¹⁷ to 10²¹ per cm³ that give the coefficient the carriers' own sign, and leave the Fermi level within 0.5 eV of the gap. At 300, 600 and 900 K it is still rising at one of those limits."], "on_the_method": {"known_error": "In our only tests with gaps over 1 eV in r²SCAN, on three oxides and TiCoSb, whose gaps reach 2.2 eV, it fell short of all 14 measured coefficients, typically by a third."}}, "run_times": {"this_property": ["r²SCAN+SOC single point with band energies, 3 runs (32 atoms, 24 k-points): from 26 s (bands at 25 k-points) to 66 s (bands at 52 k-points) on 16 vCPUs (AMD EPYC), summing to 2.1 min.", "BoltzTraP2, band interpolation and Boltzmann transport (32 atoms, 12 bands, 83 irreducible k-points): 3 s on 4 vCPUs (AMD EPYC).", "BoltzTraP2, band interpolation and search for valleys (32 atoms, 12 bands, 83 irreducible k-points): 2 s on 4 vCPUs (AMD EPYC).", "Together these used 34 vCPU-minutes."]}}